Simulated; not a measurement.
{"formula": "Ba2Sc2Bi2S", "space_group": "I4/mmm", "property": "Bader charges", "method": {"name": "r²SCAN+rVV10, with Bader's analysis of the density", "program": "our DFT code", "known_error": "In our tests on over 100 crystals, our DFT code's and VASP's mean charges of an element differed by 0.01 e in the median, and by about 0.3 e at most, in perchlorates, where our DFT code's match a calculation with all the electrons."}, "notes": ["A Bader charge is not an oxidation state: in a salt it's usually smaller, and in an alloy it also counts how the atoms share the space.", "Our own script averages the atoms' charges, and gives any maximum of the density on a bond between two like atoms of a non-metal or metalloid to those atoms.", "Electrons between the atoms, as in an electride, count as an atom's unless the density has a maximum there.", "The values leave out spin–orbit coupling."], "caution": "The crystal's structure or ground state is in some doubt; see the notes after the results.", "values": {"mean_charges_e": {"Ba": 1.16, "Sc": 1.49, "Bi": -1.81, "S": -1.68}, "mean_basin_volumes_Å3": {"Ba": 32.2, "Sc": 13.0, "Bi": 51.4, "S": 25.3}}, "structure": {"cell": {"a": 4.948, "c": 17.868}, "sites": [["Ba", "4e", 0, 0, 0.1732], ["Sc", "4c", 0, 0.5, 0], ["Bi", "4e", 0, 0, 0.383], ["S", "2a", 0, 0, 0]], "relaxed_in": "r²SCAN+rVV10", "starting_structure": "a calculated one from the Alexandria database"}, "ground_state": {"method": "r²SCAN+rVV10", "program": "our DFT code", "energy_above_hull_meV_per_atom": 21, "magnetic_order": "ferromagnetic", "kind_of_order_is_decided_in_this_method": false}, "notes_on_the_results": {"notes": ["The remaining notes are on the crystal's structure and ground state.", "The magnetic order is undecided, since the lowest states are too close to rank with confidence. DFT often gives a metal weak moments that the real one lacks, so this one's may not be real."]}, "run_times": {"this_property": ["Our DFT code, r²SCAN+rVV10 single point with Bader charges (7 atoms, 392 k-points, spin-polarised): 30 s on 16 vCPUs (AMD EPYC)."]}}